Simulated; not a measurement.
{"formula": "TmNi4As2", "space_group": "P4_2/mnm", "property": "electric field gradients and quadrupole couplings", "method": {"name": "r²SCAN", "program": "our DFT code", "known_error": "In our tests on 74 crystals, 83 quadrupole couplings of various elements lay typically 10% from the measured ones, and within 25% four times in five, though small ones can be far off."}, "notes": ["The gradients are for atoms at rest. Vzz is the tensor's principal value of largest size. A coupling is the size of eQVzz/h, for the isotope's tabulated quadrupole moment Q (Stone, IAEA, INDC(NDS)-0833, 2021).", "The gradient at Ni is less sure than the known error says. In our repeats of gradients over 0.3 × 10²¹ V/m² that passed our other checks, our DFT code's and VASP's sizes differed by over a quarter at 17 of 48 sites of Ni and 12 of 44 of Ir, against 4% of all others.", "In our tests on five metals of lanthanides with 4f in the core, each relaxed in both codes, our DFT code's and VASP's gradients at atoms other than the lanthanide and Pt differed by up to a quarter, and small ones and their asymmetries by more.", "Any hyperfine field from the 4f moments of Tm is left out.", "The remaining notes are on the crystal's structure and ground state.", "Tm is calculated as trivalent, with its 4f electrons held in the core, so their moment and levels are left out. Its PAW file is pslibrary's, regenerated with an added f projector that was set by agreement with VASP."], "caution": "Some of these results are doubtful; see the notes after them.", "values": {"sites": {"Tm": {"Vzz_1e21_V_per_m2": null}, "Ni": {"Vzz_1e21_V_per_m2": -1.47, "asymmetry": 0.08, "isotope": "61Ni", "quadrupole_coupling_size_MHz": 5.75, "highest_NQR_line_MHz": 2.88}, "As": {"Vzz_1e21_V_per_m2": 6.22, "asymmetry": 0.67, "Vzz_axis": "at right angles to c", "isotope": "75As", "quadrupole_coupling_size_MHz": 46.8, "highest_NQR_line_MHz": 25.1}}}, "structure": {"cell": {"a": 7.155, "c": 3.723}, "sites": [["Tm", "2a", 0, 0, 0], ["Ni", "8i", 0.1546, 0.588, 0], ["As", "4f", 0.2821, 0.2821, 0]], "relaxed_in": "r²SCAN", "starting_structure": "a calculated one from the Materials Project"}, "ground_state": {"method": "r²SCAN", "program": "our DFT code", "energy_above_hull_meV_per_atom": 0, "magnetic_order_without_4f_moments": "none"}, "notes_on_the_results": {"notes": ["In 10²¹ V/m², Vzz comes out as −5.4 (asymmetry 0.31) at Tm. That isn't given as a value, since the 4f electrons are frozen as a round shell, which leaves out their own gradient.", "By Löwdin's projections, As's p orbital along the axis of Vzz holds 1.26 electrons, and the two across it 1.33 each on average. These counts move charge from anions to cations, so they compare only between sites with like neighbours, and to about 0.03 electron. In our tests an imbalance of under 0.2 electron followed the gradient poorly.", "At Ni, a coarser mesh of k-points may change the gradient by up to a quarter, or by 0.04 × 10²¹ V/m² where it is small."]}, "run_times": {"this_property": ["Our DFT code, r²SCAN single point with electric field gradients (14 atoms, 980 k-points): 16 s on 16 vCPUs (AMD EPYC).", "Our DFT code, r²SCAN single point with electric field gradients (14 atoms, 448 k-points): 33 s on 4 vCPUs (AMD EPYC).", "Our DFT code, r²SCAN single point (14 atoms, 448 k-points): 49 s on 4 vCPUs (AMD EPYC).", "Together these used 9.7 vCPU-minutes."]}}